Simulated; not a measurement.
{"formula": "MgHgSe2", "space_group": "P3m1", "property": "vacancy", "of": {"defect": "Hg vacancy", "charge": 0}, "method": {"name": "r²SCAN+rVV10 supercell, relaxed in a fixed cell", "program": "dft", "known_error": "In 25 pure metals the vacancy's energy was 0.3 eV from the measured one on average and up to 1.1 eV off, and five vacancies other than O's in compounds with a gap were 0.2 to 1.1 eV too low; no alloy or metallic compound was checked, and of magnetic compounds only two oxides, whose O vacancies were 0.3 and 0.9 eV too high."}, "notes": ["It is in a supercell of 72 atoms that repeats every 12.8 Å.", "In the compound the chemical potential of Hg is at most its element's, and wherever it is lower, the vacancy costs less by as much.", "Only the neutral defect was calculated, though in a crystal with a gap a charged one may cost less.", "The values leave out spin–orbit coupling.", "The remaining notes are on the crystal's structure and ground state.", "Without spin–orbit coupling, a narrow gap in r²SCAN+rVV10 of a compound of Sb, Te, Hg or Tl can be too wide as well as too narrow."], "caution": "Some of these results are doubtful; see the notes after them.", "structure": {"cell": {"a": 4.279, "c": 6.94}, "sites": [["Mg", "1a", 0, 0, 0], ["Hg", "1b", "1/3", "2/3", 0.4892], ["Se", "1a", 0, 0, 0.6283], ["Se", "1b", "1/3", "2/3", 0.106]], "relaxed_in": "r²SCAN+rVV10", "starting_structure": "a calculated one from the Open Quantum Materials Database"}, "values": {"formation_energy_with_its_atom_put_in_its_element_eV": 2.3, "element_as": "solid Hg (space group R-3m)", "change_of_net_moment_muB": 0.0}, "ground_state": {"method": "r²SCAN+rVV10", "program": "dft", "energy_above_hull_meV_per_atom": 38, "magnetic_order": "none"}, "notes_on_the_results": {"notes": ["With no atom moved, it would take 2.83 eV in a run without spin, and perhaps far less with spin. In the unrelaxed cell, electrons or holes crowd the bands, for which our own rough estimate has taken 0.13 eV off. Without such corrections, relaxing gains 0.66 eV.", "Relaxing moves the nearest atoms: 4 Se by 0.18 to 0.72 Å inwards. The only distance that shortens by 0.4 Å or more, to under 3.6 Å, is Se–Se, from 4.28 to 2.41 Å.", "The crystal's gap in r²SCAN+rVV10 is 0.67 eV, and the vacancy leaves no level deep in it, and no free electrons or holes.", "A learned potential (PET-OMat) gave DFT its first guess, and found no other low minimum by pushing the atoms around this vacancy. Two further starting structures for DFT had a new bond between two of the vacancy's anions. One of those gave the lowest form. Also relaxed: the same site from its first guess, 0.06 eV higher (its largest move is Se's 0.33 Å); the same site from a starting structure with bonded anions, 0.18 eV higher (its largest move is Se's 1.56 Å and its shortest new contact is Se–Se at 2.42 Å)."]}, "run_times": {"this_property": ["The learned potential PET-OMat, relaxations of a supercell with a vacancy (71 atoms, 1 defect position): 43 s on 16 vCPUs (AMD EPYC).", "r²SCAN+rVV10 relaxation in a fixed cell, 5 runs (9 k-points): from 1.9 min (71 atoms, 4 steps) to 3.1 min (72 atoms, 6 steps) on 16 vCPUs (Intel Xeon), summing to 12 min.", "r²SCAN+rVV10 single point, 11 runs (71 atoms): from 45 s (9 k-points) to 3.7 min (9 k-points, spin-polarised) on 16 vCPUs (Intel Xeon), summing to 26 min.", "r²SCAN+rVV10 single point, 2 runs (4 atoms): 20 s (486 k-points) and 20 s (162 k-points) on 4 vCPUs (Intel Xeon).", "Together these used 10 vCPU-hours.", "Its runs, timed or not, include those on the perfect crystal, but not any shared ones behind its element's energy."]}}